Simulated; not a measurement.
{"material": "amorphous GeO₂ on 4H-SiC", "family": "amorphous insulators on GaN and silicon carbide", "design": {"channel": "4H-SiC", "host": "Ge", "guest": null, "share": 0.3, "nitrogen": 0}, "what": "one cell of amorphous GeO₂", "formula": "Ge38O76", "method": "Quenched from the melt with the learned potential PET-MAD, which also gave the vibrations, and relaxed with its cell in r²SCAN (our DFT code). The gap with vibrations is from one snapshot, so its difference from the gap at rest is noisy. A gap is at Γ. It passes over one filled level for every 20 anions, and up to as many empty ones that are spread over fewer than ten atoms. The optical permittivity is from r²SCAN in VASP.", "check_against_measurements": {"summary": "Barriers for holes were compared with 18 photoemission values from three groups, mostly of simple oxides on GaN. A change of insulator within one group's values was 0.63 eV off, against 1.03 eV for predicting no change, but among the metal oxides alone it was hardly better than predicting no change. Barriers for electrons failed the same check (1.6 eV off, no better than no change), and oxynitrides, the interface's own dipole and the other properties are unchecked.", "properties": {"barrier for holes": {"bar": "missed, with an error in a change of 0.63 eV, where 0.5 was allowed and predicting no change gives 1.03", "least_change_taken_as_resolved": "0.65 eV"}}, "failed": {"barrier for electrons": "an error in a change of 1.63 eV, against a bar of 0.50 and 1.60 for predicting no change"}}, "known_limit": "Against 12 measured cases on GaN and SiC, ten of this method's conduction edges were within about 0.8 eV, as often high as low. MgO's was about 3 eV too low, and that of an oxide of Al and Ti 1.5 eV too high. So a change in the barrier for electrons between insulators was no better than predicting none.", "caveats": ["By our own rule, a cell is partly crystallised if its cations' strongest Bragg peak is over half a perfect crystal's. Glassy ones have 0.15 to 0.4 of it, and some lie between.", "The hybrid's gaps of these glasses can miss those of real films by about 2 eV either way. Silica's is 9.9 eV against a measured 8.9 (Afanas'ev and Stesmans, 2000), and MgO's barriers on GaN are 2.3 eV for holes and 0.1 for electrons, against a measured 1.2 and 2.8 (Supardan and colleagues, 2019)."], "quench_ps": 13.8, "partly_crystallised": false, "density_g_cm3": 3.494, "optical_permittivity_zz": 2.501, "gap_ev": {"r2scan": 3.281, "hse06": 4.469, "dielectric_dependent_pbe0": 6.819, "dielectric_dependent_pbe0_with_vibrations": 6.588}, "cations": {"Ge": {"anions_around": 4.053, "median_bond_angstrom": 1.749}}, "largest_force_left_ev_angstrom": 0.048, "structure_from_learned_potential": {"lattice_angstrom": [[12.545, 0.0, 0.0], [0.0, 12.545, 0.0], [0.0, 0.0, 12.545]], "sites_fractional": [["O", 0.2259, 0.5669, 0.4147], ["O", 0.2434, 0.3472, 0.4035], ["O", 0.0956, 0.7039, 0.1807], ["O", 0.7873, 0.3995, 0.464], ["Ge", 0.1357, 0.8678, 0.7569], ["Ge", 0.7699, 0.0614, 0.1467], ["Ge", 0.1972, 0.6775, 0.9218], ["Ge", 0.0541, 0.5126, 0.6391], ["O", 0.2289, 0.184, 0.1666], ["O", 0.5294, 0.8472, 0.3471], ["O", 0.9847, 0.0493, 0.9724], ["Ge", 0.3746, 0.9385, 0.1449], ["O", 0.2124, 0.7841, 0.4687], ["O", 0.0558, 0.1521, 0.7865], ["O", 0.1748, 0.7383, 0.8003], ["Ge", 0.7369, 0.7359, 0.5018], ["Ge", 0.9948, 0.7063, 0.0851], ["O", 0.6292, 0.9942, 0.7492], ["O", 0.0128, 0.2227, 0.1452], ["Ge", 0.6239, 0.4712, 0.9276], ["O", 0.0912, 0.1479, 0.3395], ["Ge", 0.7912, 0.4829, 0.5748], ["O", 0.9226, 0.4811, 0.6184], ["Ge", 0.7264, 0.0781, 0.6986], ["O", 0.1034, 0.0045, 0.1516], ["O", 0.89, 0.6195, 0.1089], ["Ge", 0.6185, 0.1391, 0.3365], ["O", 0.4085, 0.8942, 0.536], ["O", 0.6726, 0.8181, 0.1644], ["O", 0.8407, 0.0772, 0.7813], ["O", 0.6702, 0.3502, 0.8803], ["O", 0.866, 0.5325, 0.9039], ["O", 0.4323, 0.6684, 0.8753], ["Ge", 0.1173, 0.0881, 0.4616], ["O", 0.2618, 0.5546, 0.9379], ["O", 0.7024, 0.0501, 0.2708], ["O", 0.6812, 0.2101, 0.6985], ["O", 0.794, 0.8475, 0.788], ["O", 0.2394, 0.7617, 0.0227], ["Ge", 0.1046, 0.1362, 0.2034], ["Ge", 0.8881, 0.282, 0.1495], ["Ge", 0.8884, 0.8007, 0.6982], ["O", 0.7506, 0.9656, 0.0491], ["O", 0.9223, 0.6746, 0.7467], ["O", 0.0139, 0.3609, 0.4247], ["O", 0.2265, 0.0043, 0.4567], ["O", 0.9979, 0.0267, 0.5023], ["O", 0.8702, 0.3004, 0.8034], ["Ge", 0.2694, 0.8952, 0.5309], ["O", 0.4489, 0.5719, 0.0855], ["Ge", 0.5065, 0.8135, 0.4806], ["Ge", 0.4289, 0.5913, 0.2203], ["O", 0.0821, 0.6351, 0.5777], ["O", 0.1964, 0.1647, 0.9446], ["O", 0.5969, 0.1472, 0.4639], ["O", 0.48, 0.8594, 0.1048], ["O", 0.5497, 0.6414, 0.2641], ["Ge", 0.2072, 0.6551, 0.5198], ["Ge", 0.2862, 0.1387, 0.0475], ["O", 0.416, 0.0473, 0.2238], ["Ge", 0.0987, 0.078, 0.8959], ["Ge", 0.492, 0.1352, 0.1421], ["O", 0.0063, 0.8752, 0.706], ["Ge", 0.8855, 0.1081, 0.5231], ["O", 0.4061, 0.4659, 0.5137], ["O", 0.0697, 0.5186, 0.7802], ["O", 0.8507, 0.7904, 0.5643], ["Ge", 0.3201, 0.4632, 0.4028], ["O", 0.7314, 0.7341, 0.3621], ["O", 0.6315, 0.8187, 0.543], ["O", 0.4101, 0.2049, 0.0521], ["Ge", 0.9721, 0.5931, 0.8439], ["Ge", 0.2292, 0.7482, 0.1634], ["O", 0.2742, 0.8684, 0.2137], ["O", 0.9209, 0.209, 0.6144], ["Ge", 0.9823, 0.9708, 0.0884], ["O", 0.305, 0.6547, 0.2284], ["O", 0.5573, 0.2159, 0.2357], ["O", 0.314, 0.0022, 0.0351], ["O", 0.1446, 0.4164, 0.5973], ["Ge", 0.5431, 0.6537, 0.7902], ["Ge", 0.8827, 0.3219, 0.3995], ["Ge", 0.1336, 0.3285, 0.4885], ["Ge", 0.6195, 0.7629, 0.278], ["Ge", 0.6572, 0.8707, 0.8083], ["Ge", 0.6149, 0.9085, 0.0659], ["O", 0.6976, 0.4956, 0.0469], ["O", 0.5096, 0.5687, 0.6849], ["O", 0.144, 0.2001, 0.5409], ["O", 0.7172, 0.4307, 0.6797], ["Ge", 0.9266, 0.1834, 0.7525], ["O", 0.468, 0.6783, 0.4804], ["O", 0.8556, 0.1845, 0.4101], ["Ge", 0.8362, 0.5076, 0.0386], ["O", 0.6101, 0.8524, 0.9361], ["O", 0.8992, 0.0195, 0.1875], ["O", 0.4839, 0.4514, 0.9205], ["O", 0.0525, 0.6508, 0.9563], ["O", 0.1524, 0.9531, 0.8642], ["Ge", 0.7368, 0.3211, 0.7624], ["O", 0.5816, 0.7749, 0.7393], ["O", 0.9032, 0.3898, 0.0621], ["O", 0.7781, 0.0356, 0.5738], ["O", 0.8535, 0.3478, 0.2668], ["Ge", 0.4026, 0.559, 0.9573], ["O", 0.9665, 0.8363, 0.05], ["O", 0.7297, 0.6045, 0.5498], ["Ge", 0.4261, 0.5874, 0.5779], ["O", 0.3019, 0.6373, 0.6215], ["O", 0.3987, 0.473, 0.2886], ["O", 0.582, 0.0534, 0.0751], ["O", 0.6472, 0.5899, 0.8567], ["O", 0.7855, 0.1966, 0.1093], ["O", 0.2267, 0.9095, 0.6622]]}, "structure_after_r2scan": {"lattice_angstrom": [[12.007, -0.433, -0.302], [-0.433, 12.457, -0.005], [-0.302, -0.005, 12.657]], "sites_fractional": [["O", 0.1897, 0.5663, 0.3948], ["O", 0.2134, 0.3477, 0.3976], ["O", 0.0986, 0.7233, 0.1773], ["O", 0.7599, 0.3963, 0.4461], ["Ge", 0.1613, 0.8914, 0.7553], ["Ge", 0.7487, 0.0816, 0.1229], ["Ge", 0.2032, 0.6945, 0.9252], ["Ge", 0.0414, 0.5114, 0.6354], ["O", 0.247, 0.1776, 0.2063], ["O", 0.5486, 0.8432, 0.3185], ["O", 0.0086, 0.0455, 0.9543], ["Ge", 0.4059, 0.957, 0.1489], ["O", 0.1922, 0.7887, 0.4525], ["O", 0.0683, 0.1956, 0.8069], ["O", 0.192, 0.7645, 0.8088], ["Ge", 0.7376, 0.7296, 0.5068], ["Ge", 0.9948, 0.7194, 0.0769], ["O", 0.624, 0.9733, 0.789], ["O", 0.0392, 0.2441, 0.1557], ["Ge", 0.6117, 0.4499, 0.9225], ["O", 0.0578, 0.1357, 0.3413], ["Ge", 0.7663, 0.4712, 0.5648], ["O", 0.9012, 0.4723, 0.6215], ["Ge", 0.721, 0.0625, 0.7326], ["O", 0.1036, 0.0109, 0.1528], ["O", 0.8797, 0.6327, 0.0966], ["Ge", 0.6499, 0.0899, 0.3595], ["O", 0.4106, 0.9108, 0.506], ["O", 0.6843, 0.7738, 0.1585], ["O", 0.8434, 0.0916, 0.8121], ["O", 0.6421, 0.3298, 0.8667], ["O", 0.874, 0.5062, 0.9098], ["O", 0.4381, 0.6532, 0.8544], ["Ge", 0.0983, 0.083, 0.4631], ["O", 0.2529, 0.5667, 0.9369], ["O", 0.7187, 0.0378, 0.2571], ["O", 0.6649, 0.1852, 0.7034], ["O", 0.8111, 0.8635, 0.7908], ["O", 0.2529, 0.7778, 0.0284], ["Ge", 0.1065, 0.138, 0.2152], ["Ge", 0.9025, 0.2816, 0.148], ["Ge", 0.8974, 0.802, 0.706], ["O", 0.7072, 0.9738, 0.0333], ["O", 0.9025, 0.6745, 0.7638], ["O", 0.9801, 0.3346, 0.4351], ["O", 0.2093, 0.0057, 0.4512], ["O", 0.9713, 0.0212, 0.505], ["O", 0.8607, 0.3149, 0.7964], ["Ge", 0.2686, 0.8978, 0.5158], ["O", 0.4436, 0.6042, 0.0776], ["Ge", 0.5325, 0.8623, 0.4569], ["Ge", 0.4187, 0.5884, 0.2111], ["O", 0.0664, 0.632, 0.568], ["O", 0.2179, 0.1919, 0.9759], ["O", 0.5932, 0.0097, 0.453], ["O", 0.4873, 0.8669, 0.0884], ["O", 0.5506, 0.6144, 0.2708], ["Ge", 0.1891, 0.6575, 0.4997], ["Ge", 0.3082, 0.1643, 0.0844], ["O", 0.4685, 0.0511, 0.2389], ["Ge", 0.1264, 0.1051, 0.8977], ["Ge", 0.5288, 0.1767, 0.1902], ["O", 0.0205, 0.8845, 0.7149], ["Ge", 0.864, 0.0949, 0.5476], ["O", 0.4009, 0.4924, 0.4702], ["O", 0.0678, 0.5278, 0.7742], ["O", 0.864, 0.7771, 0.573], ["Ge", 0.2893, 0.4702, 0.3783], ["O", 0.7446, 0.722, 0.3686], ["O", 0.6518, 0.8304, 0.5365], ["O", 0.4295, 0.2483, 0.1179], ["Ge", 0.9687, 0.5876, 0.8449], ["Ge", 0.2414, 0.7666, 0.1673], ["O", 0.2954, 0.8905, 0.2147], ["O", 0.9179, 0.2034, 0.6262], ["Ge", 0.9815, 0.9807, 0.0731], ["O", 0.3183, 0.678, 0.2385], ["O", 0.5932, 0.2119, 0.3168], ["O", 0.3455, 0.0358, 0.0498], ["O", 0.1302, 0.4152, 0.5973], ["Ge", 0.5459, 0.63, 0.7696], ["Ge", 0.842, 0.2995, 0.3985], ["Ge", 0.1138, 0.3225, 0.4926], ["Ge", 0.6292, 0.7394, 0.2806], ["Ge", 0.6697, 0.8456, 0.8185], ["Ge", 0.6285, 0.857, 0.0614], ["O", 0.6936, 0.4743, 0.0413], ["O", 0.4975, 0.561, 0.6566], ["O", 0.1364, 0.1955, 0.5433], ["O", 0.6856, 0.4034, 0.6576], ["Ge", 0.9289, 0.1998, 0.7671], ["O", 0.4811, 0.7124, 0.4655], ["O", 0.788, 0.1641, 0.442], ["Ge", 0.8376, 0.5046, 0.0426], ["O", 0.6357, 0.7899, 0.9398], ["O", 0.8859, 0.0268, 0.1537], ["O", 0.4656, 0.4414, 0.9359], ["O", 0.0536, 0.6607, 0.9542], ["O", 0.1946, 0.0023, 0.8378], ["Ge", 0.7173, 0.3103, 0.755], ["O", 0.6065, 0.7518, 0.7286], ["O", 0.9193, 0.4166, 0.1099], ["O", 0.7708, 0.012, 0.6142], ["O", 0.8265, 0.2837, 0.2638], ["Ge", 0.3998, 0.561, 0.9519], ["O", 0.9597, 0.8438, 0.0348], ["O", 0.7107, 0.5952, 0.5488], ["Ge", 0.4285, 0.6114, 0.5446], ["O", 0.2996, 0.6467, 0.5927], ["O", 0.3492, 0.4686, 0.2539], ["O", 0.6205, 0.1491, 0.0969], ["O", 0.6453, 0.5585, 0.8394], ["O", 0.8205, 0.199, 0.0629], ["O", 0.247, 0.9077, 0.6507]]}, "run_times": ["r²SCAN and HSE06 on the channel's crystal in our DFT code (8 atoms): 8 s on 16 vCPUs (Intel Xeon).", "melt, quench and vibrations of the glass with PET-MAD, 6 runs (114 atoms): 2,234 to 2,953 s each on 4 vCPUs (AMD EPYC).", "r²SCAN relaxation of the glass in our DFT code, 6 runs (114 atoms): 148 to 634 s each on 16 vCPUs (AMD EPYC, Intel Xeon).", "levels of the glass in our DFT code, once with HSE06 and twice with dielectric-dependent PBE0, 6 runs (114 atoms): 408 to 4,064 s each on 16 vCPUs (AMD EPYC, Intel Xeon).", "melt and quench of the insulator on the channel with PET-MAD, 10 runs (285 atoms): 1,454 to 3,726 s each on 16 vCPUs (AMD EPYC).", "r²SCAN relaxation of the stack in our DFT code, 10 runs (381 atoms): 184 to 346 s each on 16 vCPUs (AMD EPYC)."]}